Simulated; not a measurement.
{"formula": "MgHfN2", "space_group": "Pnma", "property": "lattice thermal conductivity", "of": {"temperature_K": 300}, "method": {"name": "the phonons' Boltzmann equation with three-phonon, four-phonon and isotope scattering, and wave-like tunnelling between branches, on forces from r²SCAN", "program": "The DFT code, phono3py 4.13 and FourPhonon 1.3, with our own scripts for the force constants", "known_error": "In our test of r²SCAN near 300 K on 44 crystals that are bonded in three dimensions, it lay typically 13% above single crystals' measured values and 50% above polycrystals', and one in ten was off by a factor of 2."}, "notes": ["The conductivity is a mean over directions, for the perfect lattice as it is at 0 K, whether or not that survives to this temperature.", "The force constants were fitted to the forces in 86 randomly displaced supercells, with Born charges found by perturbation theory with r²SCAN.", "The strongest bonds set the cubic forces' share, which says little of a loosely held atom.", "The carriers' medians are weighted by the heat that each mode carries, and that of the free path needn't be the product of the other two. These medians follow whichever modes still carry the heat, so more scattering can raise them.", "The carriers' speed along a direction is only its part that way, and the figures that name no direction are of the mean.", "Branches are counted from the lowest at each wavevector.", "The phonons' mesh has 539 wavevectors, and a listed mode's share of the heat is that of all its equivalent wavevectors together. The modes nearest Γ also stand for the longer waves that the mesh misses, so their shares, and those of the lowest frequencies, depend on the mesh.", "Tunnelling between branches is in the conductivity, and is left out of the shares of the heat and of the medians.", "The grains' walls are taken to scatter every phonon. The values by axis within one grain include tunnelling.", "The crystal is taken as perfectly ordered, and any mixing of its elements on one kind of site, as in a solid solution, would usually lower the conductivity, and greatly if their masses differ widely.", "Wavevectors q are in the reciprocal axes of the conventional cell.", "The values leave out spin–orbit coupling.", "The remaining notes are on the crystal's structure and ground state.", "The gap in r²SCAN is typically 20 to 30% too narrow, by our tests."], "values": {"conductivity_W_per_m_K": 23, "conductivity_by_axis_W_per_m_K": {"a": 18, "b": 37, "c": 15}, "isotopically_pure_conductivity_W_per_m_K": 23, "conductivity_in_100_nm_grains_W_per_m_K": 9.4, "conductivity_by_axis_within_one_100_nm_grain_W_per_m_K": {"a": 7.3, "b": 16, "c": 5.2}, "frequency_below_which_heat_is_carried_in_100_nm_grains_cm-1": {"50%": 94, "90%": 201}, "percent_of_heat_by_the_lowest_three_branches_in_100_nm_grains": 54, "lattice_thermal_diffusivity_mm2_per_s": 9.7, "isochoric_heat_capacity_MJ_per_m3_K": 2.37, "heat_carriers": {"median_free_path_nm": 190, "median_speed_km_per_s": 3.2, "median_lifetime_ps": 48, "percent_of_heat_capacity_that_carries_half_the_heat": 0.79}, "heat_carriers_along_the_best_direction": {"median_speed_km_per_s": 2.9, "median_lifetime_ps": 36, "percent_of_heat_capacity_that_carries_half_the_heat": 0.56}, "heat_carriers_along_the_worst_direction": {"median_speed_km_per_s": 2.5, "median_lifetime_ps": 76, "percent_of_heat_capacity_that_carries_half_the_heat": 0.18}, "frequency_below_which_heat_is_carried_cm-1": {"50%": 61, "90%": 135}, "percent_of_heat_by_frequency_cm-1": {"0 to 40": 30, "40 to 60": 19, "60 to 80": 18, "80 to 100": 11, "100 to 120": 9, "120 to 140": 5, "140 to 160": 3, "160 to 180": 1, "over 180": 5}, "percent_of_heat_by_branch": {"1": 33, "2": 28, "3": 15, "4": 4, "5": 4, "6": 5, "7 to 48": 12}, "modes_that_carry_the_most_heat": [{"branch": 2, "at": "q = (0, 0, 1/7)", "equivalent_wavevectors": 2, "frequency_cm-1": 28, "speed_km_per_s": 4.2, "lifetime_ps": 340, "percent_of_heat": 3.2}, {"branch": 1, "at": "q = (1/7, 1/11, 0)", "equivalent_wavevectors": 4, "frequency_cm-1": 35, "speed_km_per_s": 3.9, "lifetime_ps": 190, "percent_of_heat": 3.1}, {"branch": 1, "at": "q = (1/7, 1/11, 1/7)", "equivalent_wavevectors": 8, "frequency_cm-1": 37, "speed_km_per_s": 3.7, "lifetime_ps": 120, "percent_of_heat": 3.1}, {"branch": 1, "at": "q = (0, 1/11, 0)", "equivalent_wavevectors": 2, "frequency_cm-1": 29, "speed_km_per_s": 4.2, "lifetime_ps": 270, "percent_of_heat": 2.9}, {"branch": 2, "at": "q = (0, 1/11, 0)", "equivalent_wavevectors": 2, "frequency_cm-1": 30, "speed_km_per_s": 4.3, "lifetime_ps": 260, "percent_of_heat": 2.8}, {"branch": 2, "at": "q = (0, 1/11, 1/7)", "equivalent_wavevectors": 4, "frequency_cm-1": 34, "speed_km_per_s": 3.9, "lifetime_ps": 180, "percent_of_heat": 2.7}, {"branch": 2, "at": "q = (1/7, 0, 0)", "equivalent_wavevectors": 2, "frequency_cm-1": 31, "speed_km_per_s": 3.9, "lifetime_ps": 250, "percent_of_heat": 2.6}, {"branch": 2, "at": "q = (1/7, 0, 1/7)", "equivalent_wavevectors": 4, "frequency_cm-1": 41, "speed_km_per_s": 3.8, "lifetime_ps": 140, "percent_of_heat": 2.1}], "heat_capacity_weighted_anharmonic_linewidth_percent_of_frequency": 0.99, "cubic_forces_at_classical_thermal_displacements_percent_of_harmonic": 13, "four_phonon_percent_of_heat_carrying_phonons_scattering": 3, "tunnelling_percent_of_conductivity": 1}, "structure": {"cell": {"a": 6.368, "b": 4.419, "c": 7.386}, "sites": [["Mg", "4c", 0.0783, 0.25, 0.1187], ["Hf", "4c", 0.0878, 0.25, 0.6304], ["N", "4c", 0.4157, 0.25, 0.632], ["N", "4c", 0.4206, 0.25, 0.1152]], "relaxed_in": "r²SCAN", "starting_structure": "a calculated one from the Alexandria database"}, "ground_state": {"method": "r²SCAN", "program": "dft", "energy_above_hull_meV_per_atom": 49, "magnetic_order": "none"}, "notes_on_the_results": {"notes": ["The conductivity would be 3% higher without four-phonon scattering, and 2% lower in the relaxation-time approximation.", "Our own correction for the longest sound waves, which phono3py's mesh samples poorly, gives 14% of the conductivity.", "By the fitted force constants, the lowest optical mode at Γ is 84 cm⁻¹, moving the atoms mostly along c, with 78% of its kinetic energy on Hf and 13% on N; and the lowest mode of the waves that double the cell, at q = (1/2, 0, 0), is 55 cm⁻¹, moving the atoms mostly along c, with 81% of its kinetic energy on Hf and 12% on N. A mode can be low because its atoms are heavy, so these shares needn't show which atom is held most loosely.", "A separate calculation of its harmonic spectrum, by frozen waves, found no imaginary mode at its own wavevectors.", "The remaining notes are on the crystal's structure and ground state.", "The crystal lies 49 meV per atom above another structure of this formula, one built by analogy with a form of MgZrN₂, in space group I4_1/amd."]}, "run_times": {"this_property": ["Drawing of randomly displaced supercells: 2 s on 4 vCPUs (AMD EPYC).", "r²SCAN single point, 90 runs: from 10 s (48 atoms, 12 k-points) to 63 s (80 atoms, 3×3×3 k-mesh) on 16 vCPUs, summing to 31 min.", "r²SCAN DFPT permittivity and Born charges with their ground state (16 atoms, 72 k-points, further k-points of its own for the field's response): 35 s on 16 vCPUs (AMD EPYC).", "phono3py and FourPhonon, phonon Boltzmann transport with three-phonon scattering and randomly sampled four-phonon processes, after a fit of force constants to given forces (16 atoms, 539 three-phonon q-points): 3.3 min on 16 vCPUs (AMD EPYC).", "Together these used 9.3 vCPU-hours."]}}